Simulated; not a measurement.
{"formula": "Pd8Pt2In", "space_group": "C2/m", "property": "relaxed structure and formation energy", "method": {"name": "r²SCAN", "program": "dft", "known_error": "On alloys and other crystals with few anions or none in our tests, it missed measured formation enthalpies by 0.05 eV per atom and volumes by 1.5% on average. Its competing phases and elements may have used any of our builds. Put on one zero, their energies agreed within 0.13 meV per atom in nine of ten, but about one magnetic run in fifty ended in another state."}, "notes": ["A learned potential took the relaxation's first steps, and DFT finished it. No distortion of lower symmetry was looked for, except any that an order of spins or orbitals brings, so the crystal may be unstable against one.", "The values with spin–orbit coupling rest on a further run, with no atom moved. All the others leave it out.", "The hull is built from a list of measured and predicted phases of these elements, in the same method. Most of those were relaxed by a learned potential and then loosely by DFT, which in a few left the potential's cell as it was.", "In our tests the cohesive energies of 22 transition metals missed by 0.4 eV per atom on average, and a compound carries its elements' errors in proportion.", "The states at the Fermi level are averaged over about 0.1 eV.", "A label such as Pd1 counts that element's sites, in the structure's order.", "The formation energy is relative to fcc Pd (ferromagnetic in r²SCAN, unlike the real metal; the moments lower that metal by about 10 meV per Pd atom), fcc Pt and tetragonal In.", "Our list of phases has no other structure of this formula, so none was compared."], "values": {"formation_energy_eV_per_atom": -0.2, "energy_above_hull_meV_per_atom": 5, "cohesive_energy_eV_per_atom": 4.43, "band_gap_eV": 0.0, "states_at_fermi_level_per_eV_per_atom": 1.3, "unenhanced_sommerfeld_coefficient_mJ_per_K2_per_mol_of_atoms": 3.06, "density_g_per_cm3": 13.37, "volume_Å3_per_atom": 15.31, "magnetic_order": "none", "formation_energy_with_spin_orbit_eV_per_atom": -0.204, "band_gap_with_spin_orbit_eV": 0.0, "states_at_fermi_level_with_spin_orbit_per_eV_per_atom": 1.2, "dimensions_of_bonding": 3, "is_polar": false, "nearest_neighbours_Å": {"Pd–Pd": 2.76, "Pd–Pt": 2.76, "Pd–In": 2.78}, "neighbours": {"Pd1": "3 Pt (2 at 2.78 and 1 at 2.79 Å), 8 Pd (4 at 2.78, 1 at 2.79 and 3 at 2.80 Å) and 1 In at 2.78 Å [cuboctahedron]", "Pd2": "8 Pd at 2.76 to 2.80 Å, 3 Pt (2 at 2.78 and 1 at 2.81 Å) and 1 In at 2.81 Å [cuboctahedron]", "Pd3": "3 Pt (1 at 2.76 and 2 at 2.81 Å), 7 Pd at 2.76 to 2.81 Å and 2 In at 2.80 Å [cuboctahedron]", "Pd4": "1 Pt at 2.77 Å, 9 Pd at 2.77 to 2.81 Å and 2 In at 2.79 Å [cuboctahedron]", "Pt": "10 Pd at 2.76 to 2.81 Å and 2 Pt at 2.77 Å [cuboctahedron]", "In": "12 Pd at 2.78 to 2.81 Å [cuboctahedron]"}, "shortest_distances_of_other_pairs_Å": {"In–In": 3.95, "Pt–In": 3.98}, "lowest_mixture_of_other_formulas": [{"formula": "Pd4In", "space_group": "I4/m", "share_of_atoms": 0.455, "formation_energy_eV_per_atom": -0.414, "structure_is_from": "our own calculations"}, {"formula": "Pd5Pt3", "space_group": "R-3m", "share_of_atoms": 0.364, "formation_energy_eV_per_atom": -0.035, "structure_is_from": "Alexandria"}, {"formula": "Pd3Pt", "space_group": "Cmmm", "share_of_atoms": 0.182, "formation_energy_eV_per_atom": -0.026, "structure_is_by_analogy": true}], "energy_above_that_mixture_meV_per_atom": 5}, "structure": {"cell": {"a": 14.236, "b": 3.948, "c": 6.203, "beta": 104.89}, "sites": [["Pd", "4i", 0.0913, 0, 0.454], ["Pd", "4i", 0.1832, 0, 0.9085], ["Pd", "4i", 0.3632, 0, 0.8181], ["Pd", "4i", 0.4539, 0, 0.274], ["Pt", "4i", 0.274, 0, 0.3674], ["In", "2a", 0, 0, 0]], "relaxed_in": "r²SCAN", "before_relaxation": {"source": "a calculated one from the Alexandria database", "space_group": "C2/m", "cell": {"a": 14.344, "b": 3.998, "c": 6.262, "beta": 105.02}, "sites": [["Pd", "4i", 0.0916, 0, 0.4547], ["Pd", "4i", 0.1833, 0, 0.9093], ["Pd", "4i", 0.3631, 0, 0.8169], ["Pd", "4i", 0.4535, 0, 0.2741], ["Pt", "4i", 0.2738, 0, 0.3668], ["In", "2a", 0, 0, 0]]}}, "notes_on_the_results": {"notes": ["The relaxed crystal is itself among the listed phases, one from Alexandria.", "No lower state came from starting with parallel or opposed spins."]}, "run_times": {"relaxation_and_ground_state": ["The learned potential PET-MAD, first guess at the structure, which DFT may not use (11 atoms): 17 s on 4 vCPUs (AMD EPYC).", "r²SCAN single point, 4 runs (11 atoms): from 16 s (200 k-points, light settings) to 26 s (72 k-points, spin-polarised) on 4 vCPUs (AMD EPYC), summing to 76 s.", "r²SCAN single point, 18 runs: from 10 s (11 atoms, 200 k-points, spin-polarised, light settings) to 46 s (22 atoms, 120 k-points, spin-polarised, light settings) on 16 vCPUs (AMD EPYC), summing to 5.0 min.", "r²SCAN relaxation (11 atoms, 225 k-points, 5 steps): 16 s on 16 vCPUs (AMD EPYC).", "r²SCAN single point with band energies (11 atoms, 280 k-points, bands at 398 k-points): 18 s on 16 vCPUs (AMD EPYC).", "r²SCAN single point with density of states (11 atoms, 135 k-points, 1,080-point k-mesh for the density of states): 10 s on 16 vCPUs (AMD EPYC).", "r²SCAN+SOC single point with density of states (11 atoms, 135 k-points, 1,080-point k-mesh for the density of states): 55 s on 16 vCPUs (AMD EPYC).", "Together these used 1.9 vCPU-hours."]}}